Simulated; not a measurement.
{"formula": "ZnInGaTe2S2", "space_group": "P1", "property": "band gap under pressure", "method": {"name": "r²SCAN+rVV10, from cells of slightly less and more volume with the shape and atoms relaxed, at 0 K", "program": "dft", "known_error": "In our tests of r²SCAN on nine mostly stiff crystals without moments, the gap's dE/d ln V was on average 1.0 eV from the measured one and its dE/dP 7 meV per GPa, though a soft crystal's error per GPa can be many times that."}, "notes": ["The slopes leave out spin–orbit coupling, which can change them.", "The remaining notes are on the crystal's structure and ground state.", "The gap in r²SCAN+rVV10 is typically 20 to 30% too narrow, by our tests."], "values": {"gap_slope_with_pressure_meV_per_GPa": 87.6, "gap_slope_with_log_volume_eV": -3.35, "least_direct_gap_slope_with_log_volume_eV": -3.28, "hydrostatic_bulk_modulus_GPa": 38.2}, "structure": {"cell": {"a": 5.712, "b": 5.912, "c": 6.874, "alpha": 113.44, "beta": 114.57, "gamma": 89.9}, "sites": [["Zn", "1a", 0, 0, 0], ["In", "1a", 0.5074, 0.4567, 0.0169], ["Ga", "1a", 0.7213, 0.2232, 0.5088], ["Te", "1a", 0.1101, 0.6049, 0.7201], ["Te", "1a", 0.9221, 0.8673, 0.2942], ["S", "1a", 0.3679, 0.3305, 0.2645], ["S", "1a", 0.6317, 0.0983, 0.7524]], "relaxed_in": "r²SCAN+rVV10", "starting_structure": "a calculated one from the Open Quantum Materials Database"}, "ground_state": {"method": "r²SCAN+rVV10", "program": "dft", "energy_above_hull_meV_per_atom": 61, "band_gap_eV": 1.67, "band_gap_with_spin_orbit_eV": 1.62, "magnetic_order": "none"}, "notes_on_the_results": {"notes": ["With 2% less and more volume (steps of 0.02 in ln V), and the shape and atoms relaxed, the pressure changes by +0.80 and −0.73 GPa, which is a bulk modulus of 38.2 GPa. Each 1% of volume changes a by 0.39%, b by 0.39% and c by 0.21%, and the angles too.", "The r²SCAN+rVV10 gap changes by +66 meV when squeezed and by −68 meV when stretched, so dE/d ln V is −3.35 eV and dE/dP is 87.6 meV per GPa.", "The least direct gap changes by +64 meV when squeezed and by −67 meV when stretched, so its dE/d ln V is −3.28 eV and its dE/dP is 85.8 meV per GPa."]}, "run_times": {"this_property": ["r²SCAN+rVV10 relaxation in a fixed cell, 9 runs (7 atoms, 240 k-points): from 13 s (1 step) to 35 s (5 steps) on 16 vCPUs (AMD EPYC), summing to 4.0 min.", "r²SCAN+rVV10 single point with band energies, 3 runs (7 atoms, 4×4×4 k-mesh, bands at 97 k-points): 9 to 10 s each on 16 vCPUs (AMD EPYC), summing to 28 s.", "Together these used 72 vCPU-minutes."]}}